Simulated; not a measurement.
{"formula": "Nb3Cr2Ru", "space_group": "P4/mmm", "property": "orbital make-up of the electronic states", "method": {"name": "r²SCAN, with Löwdin's projections of the states", "program": "our DFT code", "known_error": "In our tests on 61 crystals, our DFT code and VASP agreed within 0.05 eV on a centre and 1 point on a share nine times in ten, but another choice of orbitals often changes a share by 10 to 60% of itself, and typically moves a centre by 0.1 eV, or by 0.3 for an early metal's d and 0.7 for a metal's p."}, "notes": ["Our DFT code projects the states on free atoms' orbitals, made orthogonal by Löwdin's method, and our own script averages over energy, so counts and shares are approximate.", "A shell's centre is the mean energy of the middle 80% of its filled states, over all its element's atoms, and its marks are the means around their 10% and 90% points. Its count includes its share of the bonds, so a formally empty shell has one too.", "Energies are from the Fermi level, and states are counted down to −12 eV, or −17 for Nb 4d and Cr 3d. A shell may have gaps between its marks, so its centre is a mean and needn't be a level. Weight in a distant band can pull a mark far out, and the centre too.", "Densities of states are of both spins, and are converged to about 5%, except beside narrow peaks and in dips. Those at the Fermi level are averaged over about 0.1 eV, so beside a steep edge they take in its tail.", "The rest of the states lies in shells that aren't named, such as most elements' outer s, or in no orbital, as between the atoms. Most metals' empty p shells aren't projected on, so their neighbours' counts and shares take in part of that weight.", "The remaining notes are on the crystal's structure and ground state.", "r²SCAN puts the magnetic metals Cr, Fe and Co too low in energy beside many of their compounds, so one that has been made can seem unstable, most of all where that element is among its competing phases.", "r²SCAN can give a metal moments that are too large, or that the real one lacks, and can choose the wrong order."], "structure": {"cell": {"a": 3.111, "c": 9.38}, "sites": [["Nb", "1a", 0, 0, 0], ["Nb", "2g", 0, 0, 0.3262], ["Cr", "2h", 0.5, 0.5, 0.1667], ["Ru", "1d", 0.5, 0.5, 0.5]], "relaxed_in": "r²SCAN", "starting_structure": "a guess, made by putting other elements into a known structure and scaling its cell"}, "values": {"filled_shells": {"Nb 4d": {"electrons_per_atom": 4.1, "centre_eV": -2.53, "lower_mark_eV": -4.4, "upper_mark_eV": -0.8}, "Cr 3d": {"electrons_per_atom": 5.2, "centre_eV": -1.62, "lower_mark_eV": -3.3, "upper_mark_eV": -0.5}, "Ru 4d": {"electrons_per_atom": 7.3, "centre_eV": -3.19, "lower_mark_eV": -4.7, "upper_mark_eV": -1.3}}, "states_at_the_fermi_level_per_eV_per_atom": 0.47, "mean_states_per_eV_per_atom_in_ranges_from_the_fermi_level": {"−1.5 to 0 eV": 1.15, "−0.3 to 0 eV": 0.56, "0 to 0.3 eV": 0.47, "0 to 1.5 eV": 0.85}, "shares_at_the_fermi_level_percent": {"Cr 3d": 42, "Nb 4d": 31, "Ru 4d": 11, "the rest": 17}, "states_at_the_fermi_level_per_eV_per_atom_of_its_element": {"Nb 4d": 0.29, "Cr 3d": 0.59, "Ru 4d": 0.3}}, "ground_state": {"method": "r²SCAN", "program": "our DFT code", "energy_above_hull_meV_per_atom": 111, "magnetic_order": "ferromagnetic"}, "notes_on_the_results": {"notes": ["Within 1.5 eV of the Fermi level the density of states, per eV and atom and averaged over about 0.1 eV, is highest (1.68) at −1.20 eV. Within 1.5 eV of the Fermi level it is lowest (0.44) at +0.10 eV."]}, "run_times": {"this_property": ["Our DFT code, r²SCAN single point with density of states (6 atoms, 484 k-points, 3,087-point k-mesh for the density of states, spin-polarised): 22 s on 16 vCPUs (AMD EPYC)."]}}